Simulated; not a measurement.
{"formula": "Cs2AgSbCl6", "space_group": "Fm-3m", "property": "spin–orbit splittings at the band edges", "method": {"name": "r²SCAN with spin–orbit coupling", "program": "dft", "known_error": "In our tests on 11 semiconductors with no atom heavier than tellurium, r²SCAN's split-off energies were typically 5% under the measured ones (in Carrier and Wei, arXiv:cond-mat/0403409), while its gaps are usually too narrow, and its spin splittings have had only one test against measurement (Sakano et al., arXiv:1205.3005)."}, "notes": ["The bands, and so the gap, were made self-consistent with spin–orbit coupling, with no atom moved.", "The crystal has an inversion, which with time reversal keeps every level twofold, so no band's spins are split.", "The remaining notes are on the crystal's structure and ground state.", "r²SCAN+rVV10 puts Cu's and Ag's filled d levels too high, so such a compound's gap is typically 1 to 2 eV too narrow, and can close."], "structure": {"cell": {"a": 10.616}, "sites": [["Cs", "8c", 0.25, 0.25, 0.25], ["Ag", "4a", 0, 0, 0], ["Sb", "4b", 0.5, 0.5, 0.5], ["Cl", "24e", 0.2512, 0, 0]], "relaxed_in": "r²SCAN+rVV10", "starting_structure": "a measured one from the Crystallography Open Database"}, "values": {"r²SCAN_gap_without_the_coupling_eV": 1.58, "r²SCAN_gap_with_the_coupling_eV": 1.54, "valence_top_at": "X", "conduction_bottom_at": "L", "valence_spin_splitting_meV": 0, "valence_spin_splitting_coefficient_α_eV_Å": 0, "conduction_spin_splitting_meV": 0, "conduction_spin_splitting_coefficient_α_eV_Å": 0}, "ground_state": {"method": "r²SCAN+rVV10", "program": "dft", "energy_above_hull_meV_per_atom": 0, "magnetic_order": "none"}, "notes_on_the_results": {"notes": ["Without the coupling, neither edge is a threefold level that lies clear of the other bands, so no split-off energy is given."]}, "run_times": {"this_property": ["r²SCAN single point, 2 runs (10 atoms): 5 s (3×3×3 k-mesh) and 6 s (5×5×5 k-mesh) on 4 vCPUs (AMD EPYC).", "r²SCAN single point with band energies, 2 runs (10 atoms, 3×3×3 k-mesh): 8 s (bands at 22 k-points) and 8 s (bands at 14 k-points) on 4 vCPUs (AMD EPYC).", "r²SCAN+SOC single point with band energies (10 atoms, 3×3×3 k-mesh, with a search for the band edges over many further k-points): 10 s on 16 vCPUs (AMD EPYC).", "Together these used 4.5 vCPU-minutes."]}}